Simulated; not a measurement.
{"formula": "SiP", "space_group": "Cmc2_1", "property": "relaxed structure and formation energy", "method": {"name": "r²SCAN+rVV10", "program": "dft", "known_error": "On layered crystals in our tests, it missed measured formation enthalpies by 0.08 eV per atom and volumes by 1.9% on average. Its competing phases and elements may have used any of our builds. Put on one zero, their energies agreed within 0.13 meV per atom in nine of ten, but about one magnetic run in fifty ended in another state."}, "notes": ["A learned potential took the relaxation's first steps, and DFT finished it. No distortion of lower symmetry was looked for, except any that an order of spins or orbitals brings, so the crystal may be unstable against one.", "The hull is built from a list of measured and predicted phases of these elements, in the same method. Most of those were relaxed by a learned potential and then loosely by DFT, which in a few left the potential's cell as it was.", "A label such as Si1 counts that element's sites, in the structure's order.", "The formation energy is relative to diamond Si and black P (measured enthalpies usually start from red P or else from white P, which lies higher).", "The gap in r²SCAN+rVV10 is typically 20 to 30% too narrow, by our tests."], "caution": "Some of these results are doubtful; see the notes after them.", "values": {"formation_energy_eV_per_atom": -0.172, "energy_above_hull_meV_per_atom": 0, "cohesive_energy_eV_per_atom": 4.35, "band_gap_eV": 1.41, "gap_is_direct": false, "least_direct_gap_eV": 1.56, "density_g_per_cm3": 2.36, "volume_Å3_per_atom": 20.78, "magnetic_order": "none", "dimensions_of_bonding": 2, "is_polar": true, "nearest_neighbours_Å": {"Si–P": 2.26}, "neighbours": {"Si1, Si2, Si3, Si4, Si5 and Si6": "3 P at 2.26 to 2.30 Å and 1 Si at 2.34 Å [SiP₃, with angles of 101 to 115°]", "P1, P2, P3, P4, P5 and P6": "3 Si at 2.26 to 2.30 Å"}, "lowest_mixture_of_other_formulas": [{"formula": "Si3P4", "space_group": "P-43m", "share_of_atoms": 0.875, "formation_energy_eV_per_atom": -0.148, "structure_is_from": "Alexandria"}, {"formula": "Si", "share_of_atoms": 0.125}], "energy_above_that_mixture_meV_per_atom": -43}, "measured": ["Measured at an unlisted temperature: a = 3.526 Å, b = 20.563 Å and c = 13.666 Å (Li et al., CrystEngComm, 2017; COD 7229436). The relaxed volume is 0.7% larger. In the measured cell, the relaxed fractional coordinates put every atom within 0.04 Å of its measured place.", "The measured highest Raman-active phonon that isn't an LO mode is 554 cm⁻¹, by Raman scattering, on thin flakes (Xie et al., Nanoscale, 2023).", "Measured: band gap 1.71 eV.", "Measured: density 2.4 g/cm³ (powder).", "Measured: formation enthalpy -0.321 eV/atom (298 K, relative to white phosphorus).", "Measured: formation enthalpy -62 kJ/mol, or -0.321 eV/atom (298 K, relative to white phosphorus).", "Measured: formation enthalpy -15 kcal/mol.", "Measured: volume 20.64 Å³/atom (293 K, diffraction)."], "structure": {"cell": {"a": 3.518, "b": 20.508, "c": 13.829}, "sites": [["Si", "4a", 0, 0.0599, 0], ["Si", "4a", 0, 0.1707, 0.0416], ["Si", "4a", 0, 0.202, 0.6129], ["Si", "4a", 0, 0.205, 0.4438], ["Si", "4a", 0, 0.4326, 0.9288], ["Si", "4a", 0, 0.4356, 0.0981], ["P", "4a", 0, 0.0004, 0.6401], ["P", "4a", 0, 0.1138, 0.3521], ["P", "4a", 0, 0.2311, 0.9018], ["P", "4a", 0, 0.3106, 0.6423], ["P", "4a", 0, 0.3444, 0.1897], ["P", "4a", 0, 0.4589, 0.3993]], "relaxed_in": "r²SCAN+rVV10", "before_relaxation": {"source": "a measured one from the Crystallography Open Database", "space_group": "Cmc2_1", "cell": {"a": 3.526, "b": 20.563, "c": 13.666}, "sites": [["Si", "4a", 0, 0.06, 0], ["Si", "4a", 0, 0.1707, 0.0422], ["Si", "4a", 0, 0.2019, 0.6147], ["Si", "4a", 0, 0.2048, 0.443], ["Si", "4a", 0, 0.4326, 0.9279], ["Si", "4a", 0, 0.4358, 0.0994], ["P", "4a", 0, 0.0003, 0.6423], ["P", "4a", 0, 0.1138, 0.3497], ["P", "4a", 0, 0.231, 0.9001], ["P", "4a", 0, 0.3104, 0.6447], ["P", "4a", 0, 0.3445, 0.1928], ["P", "4a", 0, 0.4588, 0.3975]]}}, "notes_on_the_results": {"notes": ["Through its 3 P, each Si shares corners with 6 Si (Si–P–Si 93 to 102°).", "The strongest bonds, judged by their lengths, form layers, and the shortest contact between those is P–P at 3.73 Å.", "Another structure of this formula, one built by analogy with a form of GeP, in space group C2/m, lies 1 meV per atom above the crystal, which counts as a tie, and has nearly the same volume.", "No moments survive from a start with parallel spins.", "The band gap is indirect, from a point near k = (0.07, 0.11, 0) to a point near k = (0.36, 0.93, 0). The least direct gap lies at a point near k = (0, 0.28, 0). Here k is in the reciprocal axes of the conventional cell."]}, "run_times": {"relaxation_and_ground_state": ["r²SCAN+rVV10 single point (24 atoms, 20 k-points, spin-polarised): 16 s on 4 vCPUs (AMD EPYC).", "r²SCAN+rVV10 relaxation, 2 runs (24 atoms): 18 s (20 k-points, 7 steps) and 20 s (135 k-points, 2 steps) on 16 vCPUs.", "r²SCAN+rVV10 single point with band energies, 3 runs (24 atoms, 20 k-points): from 14 s (bands at 15 k-points) to 17 s (bands at 67 k-points) on 16 vCPUs, summing to 46 s.", "Together these used 23 vCPU-minutes."]}}